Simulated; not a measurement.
{"reaction": "[Y(OSiMe3)3]2 → 2 Y(OSiMe3)3", "what": "Splitting the dimer of tris(trimethylsiloxo)yttrium, in the gas", "ligands": {"OSiMe3": "trimethylsiloxo"}, "about": "Each species is calculated as one uncharged molecule in vacuum, in its lowest form found, whatever its form in a real solid, liquid or vapour. Molecules are chosen to fill series, and some have never been made.", "series": ["Splitting the dimer of M(OSiMe3)3, in the gas", "Splitting the dimer of YZ3, in the gas"], "method": {"program": "The DFT code, in Gaussian basis sets, with all electrons and scalar relativity (X2C).", "structures": "Shapes, conformers and spins were searched with the learned potential OrbMol-v2. The lowest few of each spin were then relaxed in PBE0-D3(BJ), which also gave the harmonic vibrations. That used x2c-TZVPPall on C and H, and the energies' basis on other atoms.", "energies": "Single points on those structures, each with a search for lower electronic states, in x2c-TZVPPall (quadruple zeta from K on) with added diffuse functions, and with no counterpoise correction. Open shells are unrestricted, and so is a singlet where that lowers it. Each species has the spin that is lowest in ωB97M-V, which is the main method. ωB97M(2) is a double hybrid.", "thermal_terms": "An ideal gas at 1 bar, of rigid rotors with PBE0-D3(BJ)'s unscaled harmonic vibrations. The entropy of modes under about 100 cm⁻¹ is damped by Grimme's formula. Only one conformer counts, so entropies and free energies of floppy molecules are rough. All the methods share these terms, and the spin–orbit shift.", "charges_and_bond_orders": "Intrinsic charges and spin populations come from the DFT code's own form of intrinsic atomic orbitals, and bond orders are Wiberg–Mayer indices in similar orbitals.", "spin_orbit_coupling": "Its shift is that of self-consistent two-component PBE0, in a triple-zeta basis with spin–orbit core potentials on heavy atoms. A light degenerate radical has its first-order lowering instead, and a free F, Cl or Br atom has its hydride's shift plus that lowering (an atom's from the DFT code's built-in PBE atom)."}, "check_against_measurements": "This reaction counts as unchecked, as the check had too few cases like it. On 20 measured enthalpies of splitting dimers (halides of Li, Na, K, Al, Ga, In, Sn and Fe, and Al2Me6), ωB97M-V is off by a mean of 5 kJ/mol (3.1%), and passes the marks that were set beforehand.", "check_of_the_search": "Of 139 random reactions that were searched again, with 2.5 times the effort and other random starts, 0 of 263 species and 2 of 32 saddles came out over 4 kJ/mol lower. The largest fall in a barrier was 41 kJ/mol (13%). The reaction enthalpies moved by a mean of 0.1 kJ/mol (0.04%). That leaves out 1 whose repeat hadn't ended.", "products_less_reactants": {"enthalpy_at_298_K_kJ_per_mol": {"ωB97M-V": 313.2, "PBE0-D3(BJ)": 316.9, "r²SCAN-D4": 305.2, "ωB97M(2)": 309.4}, "agreement": "The 4 values agree on its sign. They span 12 kJ/mol, or 4% of ωB97M-V's.", "its_parts_kJ_per_mol": {"ωB97M-V electronic energy": 318.8, "spin–orbit shift": 0.0, "PBE0-D3(BJ) zero-point energy": -7.3, "heating to 298 K": 1.7}, "PBE0-D3(BJ)_entropy_at_298_K_J_per_mol_K": 330, "ωB97M-V_Gibbs_energy_at_1_bar_kJ_per_mol": {"298 K": 215, "500 K": 146, "700 K": 79}, "D3(BJ)_dispersion's_part_of_PBE0's_value_kJ_per_mol": 92.0}, "ceilings_on_the_rate": {"method": "A rough ceiling, as no path was searched: the equilibrium constant, times the rate at which the two products would rejoin if every collision of hard spheres 5 Å across did so, and at most kT/h. A barrier to rejoining, a change of spin or the need to line up makes the real rate lower, perhaps by powers of ten. It's the forward rate alone, in the high-pressure limit, so a small molecule at a reactor's pressure can be far slower, and a surface far faster. The rates aren't checked against measurements, and an error of 10 kJ/mol changes one 8-fold at 300 °C. The methods share their entropies, whose error can be tenfold too, and isn't in the spread.", "200 °C": {"log10_of_the_rate_per_s": {"ωB97M-V": -8.0, "PBE0-D3(BJ)": -8.4, "r²SCAN-D4": -7.1, "ωB97M(2)": -7.6}, "spread_across_methods_in_powers_of_ten": 1.3, "in_ωB97M-V": {"set_by": "the products' parting", "ΔH_kJ_per_mol": 311, "log10_of_the_prefactor_of_exp(−ΔH/RT)_per_s": 26.3}}, "300 °C": {"log10_of_the_rate_per_s": {"ωB97M-V": -1.9, "PBE0-D3(BJ)": -2.3, "r²SCAN-D4": -1.2, "ωB97M(2)": -1.6}, "spread_across_methods_in_powers_of_ten": 1.1, "in_ωB97M-V": {"set_by": "the products' parting", "ΔH_kJ_per_mol": 309, "log10_of_the_prefactor_of_exp(−ΔH/RT)_per_s": 26.2}}, "400 °C": {"log10_of_the_rate_per_s": {"ωB97M-V": 2.3, "PBE0-D3(BJ)": 2.0, "r²SCAN-D4": 2.9, "ωB97M(2)": 2.6}, "spread_across_methods_in_powers_of_ten": 0.9, "in_ωB97M-V": {"set_by": "the products' parting", "ΔH_kJ_per_mol": 308, "log10_of_the_prefactor_of_exp(−ΔH/RT)_per_s": 26.2}}}, "species": [{"species": "[Y(OSiMe3)3]2", "name": "tris(trimethylsiloxo)yttrium dimer", "formula": "C18H54O6Si6Y2", "spin": "singlet", "starts_relaxed": {"by the learned potential": 96, "by DFT, until clearly higher": 4}, "in_PBE0-D3(BJ)": {"bonds_to_the_centre": [{"ligand": "OSiMe3", "count": 4, "distances_Å": {"Y–O": 2.047}, "bond_order": 0.84, "relaxed_force_constant_N_per_m": 264, "ligand's_intrinsic_charge_e": -0.49}, {"ligand": "OSiMe3", "count": 2, "binds": "bridging", "distances_Å": {"Y–O": [2.207, 2.249]}, "sum_of_those_bonds'_orders": 0.95, "ligand's_intrinsic_charge_e": -0.4}], "angles_degrees": {"O–Y–O": [77, 108, 110, 114, 119, 121]}, "distance_between_the_centres_Å": 3.477, "bond_order_between_the_centres": 0.0, "centre's_charge_e": {"intrinsic": 1.39, "Bader": 2.26}, "dipole_moment_D": 0.01, "highest_filled_level_eV": -7.4, "orbital_gap_eV": 6.65, "zero_point_energy_kJ_per_mol": 1811.8, "entropy_at_298_K_J_per_mol_K": 1324, "strongest_harmonic_infrared_bands_[cm⁻¹,km/mol]": [[849, 659], [862, 436], [893, 1076], [964, 2669], [1007, 440]], "atoms_Å": "Y 0.000 0.000 0.000; C 2.999 -2.982 -1.951; Si 2.329 -1.323 -2.508; C 3.738 -0.091 -2.619; C 1.539 -1.512 -4.196; O 1.226 -0.788 -1.437; H 2.198 -3.721 -1.875; H 3.741 -3.368 -2.655; H 3.478 -2.902 -0.972; H 4.219 0.034 -1.646; H 4.501 -0.417 -3.330; H 3.377 0.887 -2.948; H 1.140 -0.557 -4.547; H 0.712 -2.225 -4.160; H 2.258 -1.868 -4.937; C -4.731 -0.284 -0.293; Si -3.378 0.939 0.121; C -3.239 1.090 1.990; C -3.796 2.619 -0.594; O -1.951 0.427 -0.473; H -4.512 -1.264 0.138; H -4.826 -0.407 -1.374; H -5.699 0.043 0.096; H -2.449 1.789 2.277; H -4.168 1.444 2.444; H -3.003 0.122 2.441; H -4.750 2.991 -0.211; H -3.868 2.569 -1.683; H -3.028 3.355 -0.344; C -2.081 -3.127 2.144; Si -0.304 -2.673 2.470; C 0.869 -3.879 1.672; C 0.025 -2.553 4.317; O -0.007 -1.154 1.881; H -2.298 -3.109 1.073; H -2.309 -4.130 2.512; H -2.760 -2.426 2.634; H 1.906 -3.615 1.887; H 0.699 -4.897 2.029; H 0.748 -3.882 0.585; H -0.629 -1.826 4.812; H 1.070 -2.303 4.539; H -0.164 -3.512 4.804; Y 0.773 0.337 3.373; C -2.233 3.308 5.335; Si -1.560 1.648 5.884; C -2.967 0.412 5.987; C -0.775 1.829 7.574; O -0.454 1.120 4.812; H -1.432 4.049 5.265; H -2.977 3.690 6.038; H -2.708 3.232 4.354; H -3.445 0.289 5.013; H -3.733 0.733 6.698; H -2.604 -0.567 6.313; H -0.374 0.874 7.922; H 0.050 2.545 7.545; H -1.497 2.180 8.316; C 5.504 0.624 3.667; Si 4.154 -0.601 3.250; C 4.021 -0.750 1.380; C 4.573 -2.280 3.966; O 2.725 -0.091 3.841; H 5.285 1.604 3.236; H 5.594 0.748 4.749; H 6.474 0.299 3.283; H 3.231 -1.449 1.091; H 4.951 -1.105 0.929; H 3.786 0.218 0.929; H 5.528 -2.652 3.587; H 4.639 -2.231 5.055; H 3.806 -3.017 3.712; C 2.857 3.464 1.228; Si 1.080 3.009 0.902; C -0.094 4.215 1.697; C 0.755 2.885 -0.945; O 0.782 1.491 1.492; H 3.074 3.448 2.299; H 3.085 4.467 0.858; H 3.537 2.763 0.740; H -1.131 3.950 1.479; H 0.075 5.234 1.339; H 0.025 4.218 2.783; H 1.410 2.157 -1.438; H -0.290 2.635 -1.170; H 0.945 3.844 -1.433"}}, {"species": "Y(OSiMe3)3", "name": "tris(trimethylsiloxo)yttrium", "formula": "C9H27O3Si3Y", "spin": "singlet", "starts_relaxed": {"by the learned potential": 48, "by DFT, until clearly higher": 2}, "in_PBE0-D3(BJ)": {"bonds_to_the_centre": [{"ligand": "OSiMe3", "count": 3, "distances_Å": {"Y–O": 2.042}, "bond_order": 0.85, "relaxed_force_constant_N_per_m": 273, "ligand's_intrinsic_charge_e": -0.5}], "angles_degrees": {"O–Y–O": [120]}, "centre's_charge_e": {"intrinsic": 1.5, "Bader": 2.27}, "dipole_moment_D": 0.49, "highest_filled_level_eV": -7.59, "orbital_gap_eV": 5.88, "zero_point_energy_kJ_per_mol": 902.3, "entropy_at_298_K_J_per_mol_K": 827, "strongest_harmonic_infrared_bands_[cm⁻¹,km/mol]": [[760, 159], [854, 638], [958, 2887], [1270, 380], [3125, 261]], "atoms_Å": "Y 0.000 0.000 0.000; C -1.914 4.191 -0.543; Si -2.540 2.639 0.295; C -2.844 2.989 2.109; C -4.142 2.099 -0.511; O -1.431 1.449 0.146; H -0.982 4.534 -0.088; H -1.721 4.012 -1.604; H -2.640 5.005 -0.468; H -3.203 2.095 2.625; H -1.926 3.315 2.605; H -3.591 3.776 2.243; H -3.995 1.888 -1.573; H -4.908 2.873 -0.428; H -4.532 1.193 -0.039; C 2.286 -1.101 -3.925; Si 2.557 0.225 -2.630; C 4.242 -0.006 -1.847; C 2.471 1.911 -3.439; O 1.401 0.106 -1.482; H 2.331 -2.098 -3.480; H 3.046 -1.051 -4.709; H 1.309 -0.989 -4.403; H 4.315 -0.980 -1.358; H 5.039 0.056 -2.592; H 4.432 0.762 -1.092; H 2.625 2.706 -2.705; H 3.234 2.021 -4.214; H 1.496 2.072 -3.905; C 2.157 -2.864 2.946; Si 0.342 -2.482 2.689; C -0.374 -1.768 4.265; C -0.571 -4.057 2.250; O 0.176 -1.402 1.474; H 2.301 -3.591 3.750; H 2.601 -3.278 2.037; H 2.714 -1.962 3.210; H -1.433 -1.530 4.141; H 0.143 -0.848 4.549; H -0.284 -2.470 5.098; H -1.635 -3.864 2.097; H -0.478 -4.803 3.043; H -0.173 -4.497 1.332"}}], "notes_on_the_results": {"remarks": ["The dimer is bridged by 2 OSiMe3."]}, "run_times": ["search over shapes, conformers and spins, with the learned potential OrbMol-v2, 2 runs (43 to 86 atoms): 362 to 3,514 s each on 4 vCPUs (AMD EPYC).", "PBE0-D3(BJ) relaxations and vibrations, in the DFT code (86 atoms): 334 s on one H200.", "single points in four functionals, with PBE0's charges and bond orders, in the DFT code (86 atoms): 82 s on one H200.", "PBE0-D3(BJ) relaxations and vibrations, in the DFT code (43 atoms): 1,490 s on 16 vCPUs (Intel Xeon).", "single points in four functionals, with PBE0's charges and bond orders, in the DFT code (43 atoms): 464 s on 16 vCPUs (AMD EPYC).", "PBE0 single points without and with spin–orbit coupling, in the DFT code (86 atoms): 55 s on 32 vCPUs (AMD EPYC).", "PBE0 single points without and with spin–orbit coupling, in the DFT code (43 atoms): 51 s on 16 vCPUs (AMD EPYC)."]}